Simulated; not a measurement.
{"formula": "BaInIrO6", "space_group": "P312", "property": "Mössbauer parameters", "of": {"nucleus": "193Ir"}, "method": {"name": "r²SCAN", "program": "dft", "known_error": "These runs use the DFT code's usual PAW data, as the ground state did."}, "notes": ["The hyperfine field rests on the calculated magnetic order, leaves out its orbital and dipolar parts, which can be as large, and isn't given as a value. It has hardly been tested at this nucleus, and may be several times off.", "Spin–orbit coupling is left out, which can move the gradients at and beside In and Ir. In our tests it moved some heavy elements' by next to nothing, and Bi's in Bi₂Se₃ by over half.", "The gradients are those of the magnetic state, whose order, uneven filling of the orbitals or slight distortion can give a site a gradient or an asymmetry that the structure's symmetry forbids.", "The gradient at Ir depends on how its open d shell is filled, which spin–orbit coupling, left out here, can change. In our tests on four salts of Fe with nearly degenerate d orbitals, the splittings were mostly 1.6 to 3 times too large.", "Where the asymmetry is near 1, the signs and Vzz's axis say little.", "The remaining notes are on the crystal's structure and ground state.", "Without a U, r²SCAN can turn an insulating oxide or halide with moments into a metal.", "The magnetic orders were compared without spin–orbit coupling, which is strong on Ir, and can change which is lowest.", "r²SCAN can give a metal moments that are too large, or that the real one lacks, and can choose the wrong order."], "caution": "The crystal's structure or ground state is in some doubt; see the notes after the results.", "values": {"sites": {"Ir": {"isomer_shift_mm_per_s": 1.59, "quadrupole_splitting_mm_per_s": 2.35, "Vzz_1e21_V_per_m2": 13.8, "asymmetry": 0.83, "Vzz_axis": "at right angles to c", "contact_hyperfine_field_T": null}}}, "structure": {"cell": {"a": 5.464, "c": 5.582}, "sites": [["Ba", "1a", 0, 0, 0], ["In", "1d", "1/3", "2/3", 0.5], ["Ir", "1f", "2/3", "1/3", 0.5], ["O", "6l", 0.4004, 0.0349, 0.6965]], "relaxed_in": "r²SCAN", "starting_structure": "a calculated one from the Alexandria database"}, "ground_state": {"method": "r²SCAN", "program": "dft", "energy_above_hull_meV_per_atom": 123, "magnetic_order": "antiferromagnetic"}, "notes_on_the_results": {"notes": ["The parameters are for atoms at rest. Velocities are for the γ ray of 73 keV. The splitting has the sign of eQVzz, for the ground level's tabulated quadrupole moment Q of +751 mb (Stone, IAEA, INDC(NDS)-0833, 2021).", "At Ir the calculation gives a contact hyperfine field of size 60.2 T.", "By Löwdin's projections in the DFT code, Ir's d orbitals hold 6.44 electrons, and dxy + dx²−y² − (dxz + dyz)/2 − dz² is +0.12, with z along the axis of Vzz. These counts move charge from anions to cations, so they compare only between sites with like neighbours, and to about 0.03 electron. A positive imbalance makes Vzz more positive, but uneven p orbitals, which aren't counted, often outweigh it.", "The isomer shift is against Ir metal, from the density at the nucleus by a straight line that is fitted to the measured shifts of 7 sites. So few sites make the known error itself unsure, and five of them are complex ions, which we calculated in salts of our own choice.", "The remaining notes are on the crystal's structure and ground state.", "In its magnetic order, a distortion strains the crystal by up to 0.5% and shifts atoms by up to 0.03 Å, which is averaged out in the structure that is given."]}, "run_times": {"this_property": ["r²SCAN single point with electric field gradients (18 atoms, 720 k-points, spin-polarised): 2.9 min on 16 vCPUs (Intel Xeon).", "r²SCAN single point with electric field gradients on a coarser k-mesh as a check (18 atoms, 360 k-points, spin-polarised): 53 s on 16 vCPUs (Intel Xeon).", "r²SCAN single point (18 atoms, 384 k-points, spin-polarised): 1.8 min on 16 vCPUs (AMD EPYC).", "Together these used 90 vCPU-minutes."]}}